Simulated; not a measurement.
{"formula": "CaNpRh5P2", "space_group": "P4/mmm", "property": "relaxed structure and formation energy", "method": {"name": "r²SCAN", "program": "dft", "known_error": "On compounds of Pa to Cm in our tests, with or without rVV10, it missed over 50 measured formation enthalpies by 0.07 to 0.08 eV per atom and 147 volumes by 2.2% on average."}, "notes": ["A learned potential took the relaxation's first steps, and DFT finished it. No distortion of lower symmetry was looked for, except any that an order of spins or orbitals brings, so the crystal may be unstable against one.", "The values with spin–orbit coupling rest on a further run, with no atom moved and the spins started along c. All the others leave it out. With Pa to Cm we haven't tested the coupling's effect on the formation energy against measurement, and it can differ much between functionals and between programs.", "The hull is built from a list of measured and predicted phases of these elements, in the same method. Most of those were relaxed by a learned potential and then loosely by DFT, which in a few left the potential's cell as it was.", "In our tests the cohesive energies of 22 transition metals missed by 0.4 eV per atom on average, and a compound carries its elements' errors in proportion.", "In our tests the cohesive energies of Th to Cm missed by up to 1 eV per atom.", "The states at the Fermi level are averaged over about 0.1 eV.", "A label such as Rh1 counts that element's sites, in the structure's order.", "Our list of phases has no other structure of this formula, so none was compared.", "A partly filled 5f shell has several states in r²SCAN, and a calculation can end in one that is up to 0.1 eV per atom above the lowest, with another gap and another ranking of the magnetic orders. In our tests, r²SCAN's volumes for metals with moments on uranium, plutonium or americium ran from 6% too small to 15% too large.", "The moments on neptunium are the spins alone, without the orbital moment, which opposes the spin and is usually as large or larger. The real moments on neptunium, and their order, may be quite different, and in many such metals they vanish.", "Neptunium has no stable isotope, so this crystal is radioactive.", "DFT can miss strong correlation in the 5f bands of neptunium, so the real states at the Fermi level may be quite different.", "r²SCAN can give a metal moments that are too large, or that the real one lacks, and can choose the wrong order."], "caution": "Some of these results are doubtful; see the notes after them.", "values": {"formation_energy_eV_per_atom": -0.959, "energy_above_hull_meV_per_atom": 0, "cohesive_energy_eV_per_atom": 5.45, "band_gap_eV": 0.0, "states_at_fermi_level_per_eV_per_atom": 0.41, "unenhanced_sommerfeld_coefficient_mJ_per_K2_per_mol_of_atoms": 0.95, "density_g_per_cm3": 9.78, "volume_Å3_per_atom": 16.1, "magnetic_order": "antiferromagnetic", "kind_of_order_is_decided_in_this_method": false, "net_moment_μB_per_formula_unit": 0.0, "formation_energy_with_spin_orbit_eV_per_atom": -0.963, "band_gap_with_spin_orbit_eV": 0.0, "states_at_fermi_level_with_spin_orbit_per_eV_per_atom": 0.43, "dimensions_of_bonding": 3, "is_polar": false, "nearest_neighbours_Å": {"Rh–P": 2.3, "Np–Rh": 2.87, "Ca–Rh": 3.07}, "neighbours": {"Ca": "8 Rh at 3.07 Å and 8 P at 3.12 Å", "Np": "12 Rh (4 at 2.87 and 8 at 2.91 Å) [cuboctahedron]", "Rh1": "4 Np at 2.87 Å and 8 Rh at 2.91 Å", "Rh2": "2 P at 2.30 Å (124° apart), 6 Rh (4 at 2.87 and 2 at 2.91 Å), 2 Np at 2.91 Å and 2 Ca at 3.07 Å", "P": "4 Rh at 2.30 Å, 1 P at 2.45 Å and 4 Ca at 3.12 Å"}, "lowest_mixture_of_other_formulas": [{"formula": "Np3Rh7P2", "space_group": "Cmmm", "share_of_atoms": 0.444, "formation_energy_eV_per_atom": -0.936, "structure_is_by_analogy": true}, {"formula": "Ca5Rh19P12", "space_group": "P-62m", "share_of_atoms": 0.381, "formation_energy_eV_per_atom": -1.03, "structure_is_from": "the Materials Project"}, {"formula": "CaRh2", "space_group": "P6_3/mmc", "share_of_atoms": 0.111, "formation_energy_eV_per_atom": -0.448, "structure_is_by_analogy": true}, {"formula": "CaRhP", "space_group": "P2_13", "share_of_atoms": 0.064, "formation_energy_eV_per_atom": -1.158, "structure_is_from": "OQMD"}], "energy_above_that_mixture_meV_per_atom": -28}, "structure": {"cell": {"a": 4.059, "c": 8.795}, "sites": [["Ca", "1a", 0, 0, 0], ["Np", "1b", 0, 0, 0.5], ["Rh", "1d", 0.5, 0.5, 0.5], ["Rh", "4i", 0, 0.5, 0.2623], ["P", "2h", 0.5, 0.5, 0.1392]], "relaxed_in": "r²SCAN", "before_relaxation": {"source": "a calculated one from the Alexandria database", "space_group": "P4/mmm", "cell": {"a": 4.071, "c": 8.805}, "sites": [["Ca", "1a", 0, 0, 0], ["Np", "1b", 0, 0, 0.5], ["Rh", "1d", 0.5, 0.5, 0.5], ["Rh", "4i", 0, 0.5, 0.2648], ["P", "2h", 0.5, 0.5, 0.1354]]}}, "notes_on_the_results": {"notes": ["Through its 8 P, Ca shares faces with 4 Ca, and edges with 4 Ca. That count leaves out Np and Rh.", "The formation energy is relative to fcc Ca, α-Np, fcc Rh and black P (measured enthalpies usually start from red P or else from white P, which lies higher).", "The magnetic order is undecided, since the lowest states are too close to rank with confidence.", "In its magnetic order, a distortion strains the crystal by up to 0.2%, which is averaged out in the structure that is given."]}, "run_times": {"relaxation_and_ground_state": ["The learned potential PET-OMat, first guess at the structure, which DFT may not use (9 atoms): 12 s on 4 vCPUs (AMD EPYC).", "r²SCAN single point, 8 runs: from 29 s (9 atoms, 64 k-points, spin-polarised) to 3.0 min (9 atoms, 576 k-points, spin-polarised) on 4 vCPUs (Intel Xeon), summing to 11 min.", "r²SCAN single point, 5 runs (18 atoms, spin-polarised): from 19 s (128 k-points, light settings) to 2.8 min (288 k-points) on 16 vCPUs, summing to 6.3 min.", "r²SCAN relaxation, 3 runs (spin-polarised): from 2.1 min (18 atoms, 168 k-points, 5 steps) to 16 min (18 atoms, 288 k-points, 5 steps) on 16 vCPUs (Intel Xeon), summing to 22 min.", "r²SCAN single point with band energies (18 atoms, 288 k-points, bands at 154 k-points, spin-polarised): 60 s on 16 vCPUs (AMD EPYC).", "r²SCAN single point with density of states (18 atoms, 64 k-points, 512-point k-mesh for the density of states, spin-polarised): 51 s on 16 vCPUs (Intel Xeon).", "r²SCAN+SOC single point with density of states (18 atoms, 64 k-points, 512-point k-mesh for the density of states): 16 min on 16 vCPUs (Intel Xeon).", "Together these used 13 vCPU-hours."]}}